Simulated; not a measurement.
{"formula": "Tl2YUSe4", "space_group": "P2/m", "property": "orbital make-up of the electronic states", "method": {"name": "r²SCAN+rVV10, with Löwdin's projections of the states", "program": "our DFT code", "known_error": "In our tests on 61 crystals, our DFT code and VASP agreed within 0.05 eV on a centre and 1 point on a share nine times in ten, but another choice of orbitals often changes a share by 10 to 60% of itself, and typically moves a centre by 0.1 eV, or by 0.3 for an early metal's d and 0.7 for a metal's p."}, "notes": ["Our DFT code projects the states on free atoms' orbitals, made orthogonal by Löwdin's method, and our own script averages over energy, so counts and shares are approximate.", "A shell's centre is the mean energy of the middle 80% of its filled states, over all its element's atoms, and its marks are the means around their 10% and 90% points. Its count includes its share of the bonds, so a formally empty shell has one too.", "Energies are from the valence-band top, and states are counted down to −12 eV, or −17 for Tl 6s, Tl 6p, Y 4d, U 6d and Se 4p. A shell may have gaps between its marks, so its centre is a mean and needn't be a level. Weight in a distant band can pull a mark far out, and the centre too.", "In reality the 5f states of U are much changed by spin–orbit coupling and by correlation, which are left out, so their figures are only a rough guide.", "The shares of the highest filled and the lowest empty state are means over any states that are degenerate with them. Those within 0.3 eV can differ, since a flatter band nearby can outweigh that state.", "The rest of the states lies in shells that aren't named, such as most elements' outer s, or in no orbital, as between the atoms. Most metals' empty p shells aren't projected on, so their neighbours' counts and shares take in part of that weight.", "The d shells of Y and U are wide enough to take in part of the neighbours' states, so their weight in the filled states can be too high.", "These states are calculated without spin–orbit coupling, which would split Se 4p and Tl 6p, and could mix or swap the make-up of the band edges.", "The remaining notes are on the crystal's structure and ground state.", "A partly filled 5f shell has several states in r²SCAN, and a calculation can end in one that is up to 0.1 eV per atom above the lowest, with another gap and another ranking of the magnetic orders.", "The ground state's moments on uranium are the spins alone, without the orbital moments that spin–orbit coupling brings. The real moments on uranium, and their order, may be quite different, or they may vanish.", "r²SCAN puts the filled 5f levels of uranium too high and the empty ones too low, so the real gap may be much wider than r²SCAN's.", "With spin–orbit coupling a gap in r²SCAN+rVV10 is usually too narrow, so it needn't be nearer the real one than the gap without.", "r²SCAN+rVV10 can choose the wrong magnetic order, or give one to a crystal that really has none."], "structure": {"cell": {"a": 7.259, "b": 4.182, "c": 8.09, "beta": 107.32}, "sites": [["Tl", "1a", 0, 0, 0], ["Tl", "1e", 0.5, 0.5, 0], ["Y", "1f", 0, 0.5, 0.5], ["U", "1g", 0.5, 0, 0.5], ["Se", "2m", 0.2306, 0, 0.7074], ["Se", "2n", 0.2573, 0.5, 0.2893]], "relaxed_in": "r²SCAN+rVV10", "starting_structure": "a calculated one from the Alexandria database"}, "values": {"filled_shells": {"Tl 6s": {"electrons_per_atom": 1.9, "centre_eV": -5.88, "lower_mark_eV": -7.3, "upper_mark_eV": -2.5}, "Tl 6p": {"electrons_per_atom": 0.9, "centre_eV": null, "lower_mark_eV": null, "upper_mark_eV": -2.9}, "Y 4d": {"electrons_per_atom": 1.8, "centre_eV": null, "lower_mark_eV": null, "upper_mark_eV": -2.3}, "U 6d": {"electrons_per_atom": 2.0, "centre_eV": null, "lower_mark_eV": null, "upper_mark_eV": -2.6}, "U 5f": {"electrons_per_atom": 3.1, "centre_eV": -0.55, "lower_mark_eV": -2.5, "upper_mark_eV": -0.2}, "Se 4p": {"electrons_per_atom": 4.6, "centre_eV": -3.63, "lower_mark_eV": -5.3, "upper_mark_eV": -2.5}}, "shares_within_0.3_eV_of_the_valence_band_top_percent": {"U 5f": 87, "Se 4p": 6, "U 6d": 3, "Y 4d": 2, "Tl 6p": 2, "the rest": 1}, "shares_within_0.3_eV_of_the_conduction_band_bottom_percent": {"U 6d": 30, "Y 4d": 29, "U 5f": 11, "Se 4p": 11, "Tl 6p": 10, "the rest": 9}, "shares_of_the_highest_filled_state_percent": {"U 5f": 90, "Se 4p": 8, "Tl 6p": 1}, "shares_of_the_lowest_empty_state_percent": {"Y 4d": 44, "U 6d": 35, "Se 4p": 11, "the rest": 9}}, "ground_state": {"method": "r²SCAN+rVV10", "program": "our DFT code", "energy_above_hull_meV_per_atom": 12, "magnetic_order": "antiferromagnetic"}, "notes_on_the_results": {"notes": ["Part of Tl 6p lies far down, among the s bands, which pull its lower mark down to −13.7 eV, and can pull its centre too, which comes out at −5.62 eV, so neither is given as a value.", "Part of Y 4d lies far down, among the s bands, which pull its lower mark down to −12.0 eV, and can pull its centre too, which comes out at −4.36 eV, so neither is given as a value.", "Part of U 6d lies far down, among the s bands, which pull its lower mark down to −13.8 eV, and can pull its centre too, which comes out at −5.05 eV, so neither is given as a value."]}, "run_times": {"this_property": ["Our DFT code, r²SCAN+rVV10 single point with density of states (16 atoms, 84 k-points, 416-point k-mesh for the density of states, spin-polarised): 8.2 min on 16 vCPUs (Intel Xeon)."]}}